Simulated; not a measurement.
{"formula": "RbSeO2Cl", "space_group": "P2_1/m", "property": "Bader charges", "method": {"name": "r²SCAN, with Bader's analysis of the density", "program": "our DFT code", "known_error": "In our tests on over 100 crystals, our DFT code's and VASP's mean charges of an element differed by 0.01 e in the median, and by about 0.3 e at most, in perchlorates, where our DFT code's match a calculation with all the electrons."}, "notes": ["A Bader charge is not an oxidation state: in a salt it's usually smaller, and in an alloy it also counts how the atoms share the space.", "Our own script averages the atoms' charges, and gives any maximum of the density on a bond between two like atoms of a non-metal or metalloid to those atoms.", "The remaining notes are on the crystal's structure and ground state.", "The gap in r²SCAN is typically 20 to 30% too narrow, by our tests."], "values": {"mean_charges_e": {"Rb": 0.9, "Se": 1.85, "Cl": -0.59, "O": -1.08}, "mean_basin_volumes_Å3": {"Rb": 27.8, "Se": 17.9, "Cl": 32.1, "O": 19.7}}, "structure": {"cell": {"a": 5.248, "b": 5.949, "c": 7.841, "beta": 99.43}, "sites": [["Rb", "2e", 0.2047, 0.25, 0.3238], ["Se", "2e", 0.3135, 0.25, 0.8006], ["Cl", "2e", 0.8002, 0.25, 0.8989], ["O", "4f", 0.2857, 0.0285, 0.675]], "relaxed_in": "r²SCAN", "starting_structure": "a calculated one from the Open Quantum Materials Database"}, "ground_state": {"method": "r²SCAN", "program": "our DFT code", "energy_above_hull_meV_per_atom": 10, "magnetic_order": "none"}, "notes_on_the_results": {"notes": ["The basins leave out 3% of the cell, where the density is under 0.001 electrons per bohr³."]}, "run_times": {"this_property": ["Our DFT code, r²SCAN single point with Bader charges (10 atoms, 168 k-points): 27 s on 4 vCPUs (Intel Xeon)."]}}